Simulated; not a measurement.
{"formula": "Co2(CO3)Cl2", "space_group": "P2_1/m", "property": "effective masses", "method": {"name": "r²SCAN+U+rVV10 without spin–orbit coupling or phonons, as the bare bands' conductivity masses, averaged over each edge's carriers at 300 K", "program": "The DFT code and BoltzTraP2 26.3.1"}, "notes": ["The layers lie in the ab plane.", "A carrier's mass is the harmonic mean over directions.", "The distance to the next band is the least at one k-point, among the states within 0.1 eV of the edge.", "The moments are held in their order, which a real crystal may have lost at 300 K. Another order, even of nearly the same energy, can halve or double a heavy mass.", "Values are capped at 50 mₑ. A heavier mass is only rough, and the interpolation's noise can make it far too light.", "These masses can depend strongly on the U, and with the same U two codes differed by a quarter in one of our tests. Real carriers in such a crystal may hop as small polarons, which are left out.", "The remaining notes are on the crystal's structure and ground state.", "In our tests on oxides, the gap in r²SCAN with a U missed measured ones by 0.5 eV on average, and was about as often too wide as too narrow.", "r²SCAN+U+rVV10 can choose the wrong magnetic order, or give one to a crystal that really has none."], "caution": "Some of these results are doubtful; see the notes after them.", "structure": {"cell": {"a": 4.761, "b": 5.947, "c": 8.343, "beta": 101.28}, "sites": [["Co", "2a", 0, 0, 0], ["Co", "2e", 0.2815, 0.25, 0.7213], ["C", "2e", 0.5553, 0.25, 0.1334], ["O", "2e", 0.2796, 0.25, 0.0954], ["O", "4f", 0.3058, 0.5631, 0.8528], ["Cl", "2e", 0.244, 0.25, 0.4575], ["Cl", "2e", 0.8056, 0.25, 0.7801]], "relaxed_in": "r²SCAN+U+rVV10 (U = 2.3 eV on Co)", "starting_structure": "a calculated one from the Open Quantum Materials Database"}, "values": {"electron_mass_mₑ": 38, "electron_masses_by_direction_mₑ": {"along b": 14, "at 13° from a": "over 50", "at 13° from the normal to the ab plane": "over 50"}, "electron_mass_within_layers_mₑ": 26, "electron_density_of_states_mass_mₑ": 17, "effective_density_of_conduction_states_at_300_K_per_cm3": 1.7e+21, "distance_to_the_next_conduction_band_of_its_spin_eV": 0.0, "hole_mass_mₑ": 10, "hole_masses_by_direction_mₑ": {"along b": 6.1, "along a": 8.4, "normal to the ab plane": "over 50"}, "hole_mass_within_layers_mₑ": 7.0, "hole_density_of_states_mass_mₑ": 15, "effective_density_of_valence_states_at_300_K_per_cm3": 1.4e+21, "distance_to_the_next_valence_band_of_its_spin_eV": 0.0}, "ground_state": {"method": "r²SCAN+U+rVV10", "program": "dft", "energy_above_hull_meV_per_atom": 163, "magnetic_order": "antiferromagnetic"}, "notes_on_the_results": {"notes": ["Electrons: 13.9 mₑ along b, 220 at 13° from a and 610 at 13° from the normal to the ab plane, with a harmonic mean of 38.4. Within the layers the mass runs from 13.9 mₑ along b to 230 along a, with a harmonic mean of 26.2, or 21.7 with the heavier counted as 50. Their density-of-states mass, with all bands and valleys, is 16.6 mₑ. At the edge's own wavevector, the next band of its spin lies 0.20 eV higher. Among the states within 0.1 eV of the edge, that vertical distance falls to zero.", "Holes: 6.08 mₑ along b, 8.39 along a and 190 normal to the ab plane, with a harmonic mean of 10.4. Within the layers the mass runs from 6.08 mₑ along b to 8.39 along a, with a harmonic mean of 7.05. Their density-of-states mass, with all bands and valleys, is 14.6 mₑ. At the edge's own wavevector, the next band of its spin lies 0.08 eV lower. Among the states within 0.1 eV of the edge, that vertical distance falls to zero.", "The magnetic cell is twice as large as the crystal's primitive cell. That folds the bands, so the next band can be the same one, brought from another wavevector.", "The remaining notes are on the crystal's structure and ground state.", "Started from a learned potential's guess instead, DFT relaxes the crystal into another form, with space group P2_1/m and 14.49 Å³ per atom, which is 6 meV per atom lower.", "Another structure of this formula, one from OQMD in space group P2_1/m too, with much the same sites, lies 6 meV per atom below the crystal."], "on_the_method": {"known_error": "We have no test on magnets or on bands as narrow as its electrons' and holes', whose masses depend strongly on the functional and the U, and whose real carriers often hop as small polarons."}}, "run_times": {"this_property": ["r²SCAN+U+rVV10 single point with band energies, 6 runs (32 atoms, 100 k-points, spin-polarised): from 37 s (bands at 39 k-points) to 5.6 min (bands at 320 k-points) on 16 vCPUs (Intel Xeon), summing to 15 min.", "BoltzTraP2, band interpolation and Boltzmann transport (32 atoms, 18 bands, 524 irreducible k-points): 5 s on 4 vCPUs (AMD EPYC).", "Together these used 4.1 vCPU-hours."]}}